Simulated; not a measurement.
{"formula": "RbZn2(BO3)Cl2", "space_group": "R32", "property": "point defect", "of": {"defect": "O vacancy"}, "method": {"name": "HSE06 supercell at one k-point, with the atoms held where r²SCAN left them after a search in PBEsol, and corrected for its size", "program": "VASP 6.6.1, with our DFT code for the band gap and the permittivities, and pydefect 0.10.1 for the correction", "known_error": "Seven anion vacancies' levels were 0.5 eV from measured ones on average."}, "notes": ["Charges from +2 to 0 were calculated, in a supercell of 54 atoms whose images lie 9.9 Å apart. There, at one mean-value k-point, away from Γ, VASP relaxed five defect structures with PBEsol, and then, with r²SCAN, the best at each charge that the defect held. A relaxation stops, often at its first step in the second functional, once it is predicted to gain under 4 meV more in the first or 8 meV in the second, and that gain is counted. One that runs out of steps may have up to 50 meV left. The size correction (after Kumagai and Oba) uses a static permittivity of 4.5 to 5.2 by axis.", "The remaining notes are on the crystal's structure and ground state.", "The gap in r²SCAN is typically 20 to 30% too narrow, by our tests."], "caution": "Some of these results are doubtful; see the notes after them.", "structure": {"cell": {"a": 4.972, "c": 27.379}, "sites": [["Rb", "3a", 0, 0, 0], ["Zn", "6c", 0, 0, 0.1926], ["B", "3b", 0, 0, 0.5], ["O", "9e", 0.7236, 0, 0.5], ["Cl", "6c", 0, 0, 0.275]], "relaxed_in": "r²SCAN", "starting_structure": "a calculated one from the Open Quantum Materials Database"}, "values": {"host_band_gap_eV": 5.61, "stable_charges": [2, 0], "further_charges_may_be_stable": true, "transition_levels": [{"charges": "+2/0", "above_valence_band_eV": 2.37, "below_conduction_band_eV": 3.24}]}, "ground_state": {"method": "r²SCAN", "program": "our DFT code", "energy_above_hull_meV_per_atom": 0, "magnetic_order": "none"}, "notes_on_the_results": {"notes": ["VASP then ran HSE06 on three of the defect's structures and on the perfect cell, with the atoms held. Those are the states that were stable in r²SCAN or might become so, and the hybrid hasn't tested any other charge. The valence-band top is the perfect cell's highest level, moved by r²SCAN's step from its k-point to the true top, and the gap of 5.6 eV is HSE06's by our DFT code.", "As the Fermi level rises through the gap, the defect's charge goes from +2 to 0. (+2/0) lies 2.37 eV above the valence-band top and 3.24 eV below the conduction-band bottom. It takes more than one electron at once (negative U), and there the charge +1 lies 0.40 eV higher. No negative state was found to be stable in the gap.", "Counting from the valence-band top, the study from r²SCAN's energies, in the same gap, has (+2/0) at 2.24 eV.", "At a charge of +2, its nearest B (at first 1.37 Å away) moves about 0.6 Å outwards. At a charge of 0, its nearest B (at first 1.37 Å away) moves about 0.15 Å inwards.", "No run was made at a negative charge, since the search stops where PBEsol shows no level of the defect's own for more electrons, so such a state isn't ruled out.", "The study in r²SCAN has these doubts, which the hybrid hasn't tested. With the Fermi level at the valence-band top, Cl on O's site and a distant vacancy of Cl together cost 0.7 eV less, so there this vacancy may turn into such a pair.", "HSE06 often makes so wide a gap too narrow, by a few tenths of an eV or, in the widest, by over 2 eV, so levels may lie further from one edge or both than is given, and one just inside the true gap may be missed."]}, "run_times": {"this_property": ["Our DFT code, r²SCAN single point (9 atoms, 49 k-points): 8 s on 4 vCPUs (AMD EPYC).", "Our DFT code, HSE06 single point with band energies (9 atoms, 32 k-points, bands at 1 k-point): 23 s on 16 vCPUs (AMD EPYC).", "Our DFT code, r²SCAN single point with band energies (9 atoms, 108 k-points, bands at 4 k-points): 10 s on 4 vCPUs (AMD EPYC).", "Our DFT code, r²SCAN DFPT Γ-point phonons, permittivity and Born charges with their ground state (9 atoms, 49 k-points, further k-points of its own for the field's response): 23 s on 16 vCPUs (AMD EPYC).", "pydefect, finite-size charge corrections, 8 runs: 2 to 3 s each on 4 vCPUs, summing to 18 s.", "Its runs, timed or not, include those on the perfect crystal, and the semilocal search for the defect's structures."]}}